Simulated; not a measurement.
{"formula": "NiMnO2(OH)", "space_group": "Cmc2_1", "property": "effective masses", "method": {"name": "r²SCAN+U without spin–orbit coupling or phonons, as the bare bands' conductivity masses, averaged over each edge's carriers at 300 K", "program": "The DFT code and BoltzTraP2 26.3.1", "known_error": "We have no test on magnets, whose masses depend strongly on the functional and the U."}, "notes": ["A carrier's mass is the harmonic mean over directions.", "The distance to the next band is the least at one k-point, among the states within 0.1 eV of the edge.", "The moments are held in their order, which a real crystal may have lost at 300 K. Another order, even of nearly the same energy, can halve or double a heavy mass.", "These masses can depend strongly on the U, and with the same U two codes differed by a quarter in one of our tests. Real carriers in such a crystal may hop as small polarons, which are left out.", "The remaining notes are on the crystal's structure and ground state.", "In our tests on oxides, the gap in r²SCAN with a U missed measured ones by 0.5 eV on average, and was about as often too wide as too narrow.", "r²SCAN+U can choose the wrong magnetic order, or give one to a crystal that really has none."], "caution": "The crystal's structure or ground state is in some doubt; see the notes after the results.", "values": {"electron_mass_mₑ": 1.9, "electron_masses_by_direction_mₑ": {"along a": 0.87, "along b": 3.5, "along c": 7.4}, "electron_density_of_states_mass_mₑ": 2.3, "effective_density_of_conduction_states_at_300_K_per_cm3": 9e+19, "distance_to_the_next_conduction_band_of_its_spin_eV": 0.03, "hole_mass_mₑ": 2.7, "hole_masses_by_direction_mₑ": {"along c": 1.1, "along a": 4.8, "along b": 26}, "hole_density_of_states_mass_mₑ": 6.3, "effective_density_of_valence_states_at_300_K_per_cm3": 4e+20, "distance_to_the_next_valence_band_of_its_spin_eV": 0.0}, "structure": {"cell": {"a": 2.866, "b": 14.623, "c": 5.281}, "sites": [["Ni", "4a", 0, 0.0015, 0], ["Mn", "4a", 0, 0.3058, 0.2631], ["O", "4a", 0, 0.1059, 0.7443], ["O", "4a", 0, 0.2735, 0.8611], ["O", "4a", 0, 0.4481, 0.7519], ["H", "4a", 0, 0.38, 0.7771]], "relaxed_in": "r²SCAN+U (U = 2.4 eV on Ni and 1.7 eV on Mn)", "starting_structure": "a calculated one from the Materials Cloud three-dimensional crystals database, as copied in the data set Massive Atomic Diversity"}, "ground_state": {"method": "r²SCAN+U", "program": "dft", "energy_above_hull_meV_per_atom": 0, "magnetic_order": "antiferromagnetic"}, "notes_on_the_results": {"notes": ["The magnetic cell is twice as large as the crystal's primitive cell. That folds the bands, so the next band can be the same one, brought from another wavevector.", "The remaining notes are on the crystal's structure and ground state.", "In its magnetic order, a distortion shifts atoms by up to 0.01 Å, which is averaged out in the structure that is given."]}, "run_times": {"this_property": ["r²SCAN+U single point with band energies, 7 runs (24 atoms, 180 k-points, spin-polarised): from 24 s (bands at 1 k-point) to 1.7 min (bands at 320 k-points) on 16 vCPUs (AMD EPYC), summing to 7.8 min.", "BoltzTraP2, band interpolation and Boltzmann transport (24 atoms, 8 bands, 624 irreducible k-points): 38 s on 4 vCPUs (AMD EPYC).", "Together these used 2.1 vCPU-hours."]}}